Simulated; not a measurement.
{"film": "amorphous In–Ga–Zn oxide (In:Ga:Zn = 2:2:1)", "defect": "one N in place of an O", "method": "Plane-wave PAW DFT in our DFT code, at the one k-point (¼, ¼, ¼) and at the film's own fixed lattice. r²SCAN found the structures, with the middle of a smooth cutoff at 330 eV in the searches and then at 540 eV. HSE06, DD-PBE0 and HISS are single points at those structures, at 510 eV. DD-PBE0 has 1/ε∞ = 0.278 of exact exchange, by the film's calculated ε∞, and HISS is a double range-separated hybrid. An even number of electrons was relaxed without spin, and then tested for a lower magnetic state in r²SCAN, but not in the hybrids. \"HSE06, relaxed\" is no single point, but has each structure converged again in HSE06. At each charge DFT relaxed starting structures about the site. Where a first round of those gave a form of the wanted sort, with an even number of electrons, a learned potential proposed more. The lowest form of that sort was taken, which needn't be the lowest in the cell. Where hops were searched, it then settled, step by step, into any lower minimum that it reaches with its charge kept, either over less than 0.2 eV or, if that minimum is no hop away, by a way no higher than its lowest hop. The film wasn't annealed about it. At −1 it's the ion N³⁻ at the chosen O's site, or within 2.5 Å of it. At 0 that N has one hole, and at +1 it's bonded to a neighbouring O, wherever the two then lie. A lone N with two holes, or one that is bonded to several O, wasn't searched. A single hole counts as trapped if two atoms have at least 0.45 of its spin in r²SCAN, by Hirshfeld's moments. r²SCAN tends to spread a hole, and to distort the film too little about it. It may find none where a hybrid would, and the hybrids' single points may bind one too weakly. That, or a missed form, would make the correlation energy U too low. A formation energy has the Fermi level at the same method's conduction edge, counts N from ½N₂ and O from ½O₂ at rest, and has Kumagai and Oba's correction for a charge's images. A level (q/q′) is the Fermi level at which those charges' lowest forms tie. Unless they say otherwise, levels are counted from the same method's conduction edge in the perfect cell, with its atoms at rest, so a positive one is in the band. The valence edge is that cell's highest filled level, and a level under it means that the holes would rather be in the band. Two charges' forms may lie at different places, and what is calculated from both then includes the energy of that move. A site that has no such form, as one that traps nothing, has no value. Two sites that lead to one form count once. Each quantity is over the sites that have it in all the methods shown, if there are at least four, and a method that lacks over a fifth of its sites isn't shown. Any groups are by the metals about the defect's anion, or for a level or a filling about the O that was taken out.", "film's_making": "The film is modelled by 8 cubic, periodic and stoichiometric cells of 168 atoms, with no surface and no hydrogen of their own. A learned potential cooled each from a melt, at 10 K/ps from 1,900 to 700 K, at no pressure. r²SCAN relaxed the cells to zero pressure, though a cube keeps a shear stress of about 1 GPa, and aged them: it put a vacancy (neutral, and +2) or a proton at each O, or a hydride beside each metal atom, relaxed, undid that and relaxed again, and kept any form that was over 0.04 eV lower with no O–O or metal–metal bond. A wider search can still find lower ones. A sputtered or ALD film isn't made so, and its structure may differ.", "known_errors": {"levels": "At 30 sites of ten such defects in three compositions, r²SCAN's search was repeated with up to twice the starts and other random shakes. Of their 55 forms, 51 kept their energy within 0.05 eV. The other four differed by 0.3 to 0.5 eV (20 to 35% of r²SCAN's mean gap), two each way, so a search can miss a lower form. In cells four times as large, relaxed again in r²SCAN at the lower cutoff and with no new search, 55 formation energies moved by 0.13 eV, and 39 levels by 0.12 (root mean squares; both about 9% of that gap). Those of charged added O, of two holes and of two trapped electrons moved by up to 0.5. At the same structures, 16 r²SCAN levels differed in VASP by 0.04 eV, and 47 formation energies by 0.08 (root mean squares; 3 and 6% of that gap). From each method's conduction edge, 27 two-electron levels of added O, and of N, F or Cl in an O's place, lay on average 0.60 eV higher in r²SCAN than in the RPA with G₀W₀'s edge, and 0.42 higher in HSE06 (20 and 14% of G₀W₀'s gap). DD-PBE0's and HISS's differed from the RPA's by 2 and 4% of it (root mean squares)."}, "lab_check": {"levels": "No energy or level of this defect in an amorphous film was compared with a measurement, so those and their trends with composition are unchecked. In crystals, the enthalpies of making Zn₃N₂, GaN and InN from their metals' oxides and N₂, with O₂ given off, were compared with measured ones, at 298 K and with r²SCAN's harmonic modes. HSE06's were 8% too low (0.39 eV for each N; a root mean square), which misses our bar of 0.2 eV, DD-PBE0's 8%, r²SCAN's 6% and HISS's 3%. HSE06's changes between metals were off by 22% of the measured changes, within our bar of 50%. In crystalline ZnO, the (0/−1) level's depth under the conduction edge was compared with a measured optical threshold. HSE06's was 45% too shallow (0.95 eV), which misses our bar of 0.3 eV, r²SCAN's 72%, DD-PBE0's 30% and HISS's 27%, though a threshold can overstate a level's depth. There HSE06 puts most of the neutral form's hole on N, as is observed. The level's change between oxides is unchecked. HSE06's gap of amorphous InGaZnO₄ is 21% under measured ones, and DD-PBE0's and HISS's are 8 to 9% over."}, "density_g/cm³": 5.88, "sites": "16 in 8 cells, each an O that was chosen at random, apart from its cell's others", "of_which_are_in_a_lower_form_of_their_cell,_to_which_the_defect_led,_and_needn't_be_typical": 2, "mean_gap_eV": {"r²SCAN": 1.38, "HSE06": 2.5, "DD-PBE0": 3.47, "HISS": 3.43, "HSE06, relaxed": 2.55}, "sites_with_a_form_from_r²SCAN's_search,_by_charge": {"+1": 16, "0": 16, "−1": 16}, "sites_with_both_even_charges,_by_the_stablest_at_the_conduction_edge": {"r²SCAN": {"−1": 15, "0": 1}, "HSE06": {"−1": 16}, "DD-PBE0": {"−1": 16}, "HISS": {"−1": 16}, "HSE06, relaxed": {"−1": 14}}, "the level (+1/−1) from the conduction edge, in eV": {"sites": 14, "mean": {"r²SCAN": -0.63, "HSE06": -0.81, "DD-PBE0": -1.22, "HISS": -1.21, "HSE06, relaxed": -0.84}, "standard_deviation": {"r²SCAN": 0.2, "HSE06": 0.2, "DD-PBE0": 0.21, "HISS": 0.24, "HSE06, relaxed": 0.2}, "least": {"r²SCAN": -0.94, "HSE06": -1.11, "DD-PBE0": -1.55, "HISS": -1.59, "HSE06, relaxed": -1.14}, "most": {"r²SCAN": -0.34, "HSE06": -0.53, "DD-PBE0": -0.93, "HISS": -0.85, "HSE06, relaxed": -0.57}, "HSE06's_mean_by_the_metals": {"In2Ga": "-0.88 at 3 sites", "InGa2": "-0.77 at 3 sites"}}, "the level (+1/0) from the conduction edge, in eV": {"sites": 14, "mean": {"r²SCAN": -0.81, "HSE06": -0.89, "DD-PBE0": -1.34, "HISS": -1.48, "HSE06, relaxed": -0.92}, "standard_deviation": {"r²SCAN": 0.37, "HSE06": 0.38, "DD-PBE0": 0.4, "HISS": 0.45, "HSE06, relaxed": 0.38}, "least": {"r²SCAN": -1.51, "HSE06": -1.71, "DD-PBE0": -2.21, "HISS": -2.48, "HSE06, relaxed": -1.72}, "most": {"r²SCAN": 0.04, "HSE06": -0.01, "DD-PBE0": -0.44, "HISS": -0.48, "HSE06, relaxed": -0.05}, "HSE06's_mean_by_the_metals": {"In2Ga": "-0.94 at 3 sites", "InGa2": "-0.92 at 3 sites"}}, "the level (0/−1) from the conduction edge, in eV": {"sites": 14, "mean": {"r²SCAN": -0.47, "HSE06": -0.77, "DD-PBE0": -1.15, "HISS": -1.01, "HSE06, relaxed": -0.81}, "standard_deviation": {"r²SCAN": 0.33, "HSE06": 0.34, "DD-PBE0": 0.35, "HISS": 0.37, "HSE06, relaxed": 0.33}, "least": {"r²SCAN": -0.97, "HSE06": -1.28, "DD-PBE0": -1.67, "HISS": -1.59, "HSE06, relaxed": -1.31}, "most": {"r²SCAN": 0.2, "HSE06": -0.11, "DD-PBE0": -0.48, "HISS": -0.23, "HSE06, relaxed": -0.17}, "HSE06's_mean_by_the_metals": {"In2Ga": "-0.81 at 3 sites", "InGa2": "-0.72 at 4 sites"}}, "the level (+1/−1) over the valence edge, in eV": {"sites": 14, "mean": {"r²SCAN": 0.74, "HSE06": 1.69, "DD-PBE0": 2.24, "HISS": 2.21, "HSE06, relaxed": 1.7}, "standard_deviation": {"r²SCAN": 0.22, "HSE06": 0.22, "DD-PBE0": 0.22, "HISS": 0.24, "HSE06, relaxed": 0.22}, "least": {"r²SCAN": 0.37, "HSE06": 1.29, "DD-PBE0": 1.85, "HISS": 1.79, "HSE06, relaxed": 1.28}, "most": {"r²SCAN": 1.09, "HSE06": 2.03, "DD-PBE0": 2.58, "HISS": 2.59, "HSE06, relaxed": 2.04}, "HSE06's_mean_by_the_metals": {"In2Ga": "1.81 at 3 sites", "InGa2": "1.71 at 3 sites"}}, "the level (+1/0) over the valence edge, in eV": {"sites": 14, "mean": {"r²SCAN": 0.57, "HSE06": 1.62, "DD-PBE0": 2.14, "HISS": 1.95, "HSE06, relaxed": 1.64}, "standard_deviation": {"r²SCAN": 0.37, "HSE06": 0.38, "DD-PBE0": 0.38, "HISS": 0.43, "HSE06, relaxed": 0.38}, "least": {"r²SCAN": 0.1, "HSE06": 1.02, "DD-PBE0": 1.49, "HISS": 1.17, "HSE06, relaxed": 1.07}, "most": {"r²SCAN": 1.52, "HSE06": 2.6, "DD-PBE0": 3.13, "HISS": 3.03, "HSE06, relaxed": 2.62}, "HSE06's_mean_by_the_metals": {"In2Ga": "1.75 at 3 sites", "InGa2": "1.56 at 3 sites"}}, "the level (0/−1) over the valence edge, in eV": {"sites": 14, "mean": {"r²SCAN": 0.91, "HSE06": 1.73, "DD-PBE0": 2.32, "HISS": 2.42, "HSE06, relaxed": 1.74}, "standard_deviation": {"r²SCAN": 0.37, "HSE06": 0.38, "DD-PBE0": 0.38, "HISS": 0.41, "HSE06, relaxed": 0.37}, "least": {"r²SCAN": 0.3, "HSE06": 1.12, "DD-PBE0": 1.7, "HISS": 1.76, "HSE06, relaxed": 1.1}, "most": {"r²SCAN": 1.54, "HSE06": 2.36, "DD-PBE0": 2.96, "HISS": 3.17, "HSE06, relaxed": 2.34}, "HSE06's_mean_by_the_metals": {"In2Ga": "1.88 at 3 sites", "InGa2": "1.76 at 4 sites"}}, "the correlation energy U, which is the second electron's level less the first's, in eV": {"sites": 13, "mean": {"r²SCAN": 0.37, "HSE06": 0.14, "DD-PBE0": 0.21, "HISS": 0.5, "HSE06, relaxed": 0.12}, "standard_deviation": {"r²SCAN": 0.6, "HSE06": 0.63, "DD-PBE0": 0.64, "HISS": 0.72, "HSE06, relaxed": 0.62}, "least": {"r²SCAN": -0.87, "HSE06": -1.14, "DD-PBE0": -1.09, "HISS": -0.89, "HSE06, relaxed": -1.15}, "most": {"r²SCAN": 1.26, "HSE06": 1.2, "DD-PBE0": 1.32, "HISS": 1.78, "HSE06, relaxed": 1.17}, "HSE06's_mean_by_the_metals": {"In2Ga": "0.13 at 3 sites", "InGa2": "0.29 at 3 sites"}}, "the formation energy at charge +1, in eV": {"sites": 15, "mean": {"r²SCAN": 5.43, "HSE06": 5.56, "DD-PBE0": 6.02, "HISS": 6.23, "HSE06, relaxed": 5.59}, "standard_deviation": {"r²SCAN": 0.39, "HSE06": 0.41, "DD-PBE0": 0.42, "HISS": 0.48, "HSE06, relaxed": 0.41}, "least": {"r²SCAN": 4.46, "HSE06": 4.55, "DD-PBE0": 4.98, "HISS": 5.06, "HSE06, relaxed": 4.59}, "most": {"r²SCAN": 6.04, "HSE06": 6.27, "DD-PBE0": 6.77, "HISS": 7.11, "HSE06, relaxed": 6.28}}, "the formation energy at charge 0, in eV": {"sites": 15, "mean": {"r²SCAN": 4.63, "HSE06": 4.7, "DD-PBE0": 4.7, "HISS": 4.78, "HSE06, relaxed": 4.69}, "standard_deviation": {"r²SCAN": 0.18, "HSE06": 0.19, "DD-PBE0": 0.19, "HISS": 0.22, "HSE06, relaxed": 0.19}, "least": {"r²SCAN": 4.36, "HSE06": 4.46, "DD-PBE0": 4.46, "HISS": 4.52, "HSE06, relaxed": 4.45}, "most": {"r²SCAN": 4.97, "HSE06": 5.06, "DD-PBE0": 5.08, "HISS": 5.18, "HSE06, relaxed": 5.06}, "HSE06's_mean_by_the_metals": {"In2Ga": "4.53 at 3 sites", "InGa2": "4.71 at 4 sites"}}, "the formation energy at charge −1, in eV": {"sites": 15, "mean": {"r²SCAN": 4.14, "HSE06": 3.91, "DD-PBE0": 3.53, "HISS": 3.75, "HSE06, relaxed": 3.86}, "standard_deviation": {"r²SCAN": 0.31, "HSE06": 0.32, "DD-PBE0": 0.32, "HISS": 0.33, "HSE06, relaxed": 0.31}, "least": {"r²SCAN": 3.68, "HSE06": 3.39, "DD-PBE0": 3.01, "HISS": 3.22, "HSE06, relaxed": 3.34}, "most": {"r²SCAN": 4.56, "HSE06": 4.35, "DD-PBE0": 3.99, "HISS": 4.3, "HSE06, relaxed": 4.28}}}